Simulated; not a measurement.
{"formula": "Bi2Mo3O12", "space_group": "P2_1/c", "property": "the gap, split-off energies, and Rashba and valley splittings of an insulator", "method": {"name": "a study of the band edges with spin–orbit coupling, starting from the crystal as relaxed in r²SCAN", "program": "dft", "settings": {"functional": "r2SCAN"}, "run_in": "r²SCAN with spin–orbit coupling", "as_run": ["The DFT code calculated the crystal again in r²SCAN with spin–orbit coupling, self-consistently and with no atom moved."], "in_general": "The DFT code finds the band edges self-consistently with spin–orbit coupling, on the ground state's structure. A Rashba or other linear coefficient is half the slope at which the spins' branches part, from where time reversal joins them. In r²SCAN, split-off energies lie typically 5% under the measurements in Carrier and Wei (arXiv:cond-mat/0403409). One giant Rashba splitting matches Sakano's photoemission (arXiv:1205.3005). The gaps are too narrow. The DFT code gives the levels and spins. Our own scripts take their differences and slopes, and take the crystal field out of a split-off energy by Hopfield's model."}, "notes": ["The DFT code calculated the crystal again in r²SCAN with spin–orbit coupling, self-consistently and with no atom moved.", "The crystal has an inversion, which with time reversal keeps every level twofold, so no band's spins are split."], "structure": {"cell": {"a": 7.709, "b": 11.463, "c": 11.951, "beta": 114.61}, "sites": [["Bi", "4e", 0.09, 0.1294, 0.4181], ["Bi", "4e", 0.2634, 0.6329, 0.7562], ["Mo", "4e", 0.0435, 0.6139, 0.4191], ["Mo", "4e", 0.2601, 0.1321, 0.8006], ["Mo", "4e", 0.4241, 0.6501, 0.1073], ["O", "4e", 0.0444, 0.2087, 0.8007], ["O", "4e", 0.0606, 0.0542, 0.2394], ["O", "4e", 0.1276, 0.2108, 0.0783], ["O", "4e", 0.1345, 0.5493, 0.5777], ["O", "4e", 0.1564, 0.0584, 0.6603], ["O", "4e", 0.2219, 0.6962, 0.1489], ["O", "4e", 0.2319, 0.7043, 0.4328], ["O", "4e", 0.2962, 0.5606, 0.9791], ["O", "4e", 0.3035, 0.0289, 0.9111], ["O", "4e", 0.3754, 0.2069, 0.4284], ["O", "4e", 0.4568, 0.0503, 0.2799], ["O", "4e", 0.4881, 0.185, 0.7973]], "relaxed_in": "r²SCAN", "starting_structure": "a calculated one from the Materials Project"}, "values": {"band_gap_with_spin–orbit_coupling_in_r²SCAN_in_eV": 2.72, "split-off_energy_of_the_valence_edge_in_r²SCAN_in_eV": null, "spin_splitting_at_the_valence_edge_in_r²SCAN_in_meV": 0, "linear_coefficient_of_the_valence_edge's_spin_splitting_in_r²SCAN_in_eV_Å": 0, "share_of_Rashba's_pattern_in_the_valence_edge's_spins_in_r²SCAN_in_%": 0, "share_of_the_valence_edge's_spins_on_one_axis_in_r²SCAN_in_%": null, "overall_share_of_the_valence_edge's_spins_on_one_axis_in_r²SCAN_in_%": null, "split-off_energy_of_the_conduction_edge_in_r²SCAN_in_eV": null, "spin_splitting_at_the_conduction_edge_in_r²SCAN_in_meV": 0, "linear_coefficient_of_the_conduction_edge's_spin_splitting_in_r²SCAN_in_eV_Å": 0, "share_of_Rashba's_pattern_in_the_conduction_edge's_spins_in_r²SCAN_in_%": 0, "share_of_the_conduction_edge's_spins_on_one_axis_in_r²SCAN_in_%": null, "overall_share_of_the_conduction_edge's_spins_on_one_axis_in_r²SCAN_in_%": null, "valley_splitting_of_the_valence_edge_in_r²SCAN_in_meV": 0}, "notes_on_the_results": {"notes": ["Band gap with the coupling: 2.72 eV, indirect, from a point near k = (0.15, 0, 0.4) to a point near k = (0.08, 0, 0.25), against 2.90 eV without it. At the conduction edge's k-point the direct gap is only 29 meV wider. Here k is in the reciprocal axes of the conventional cell.", "Without the coupling, neither edge is a threefold level that lies clear of the other bands, so no split-off energy is given."]}, "run_times": {"this_calculation": ["r²SCAN+SOC single point with band energies (68 atoms, 12 k-points, with a search for the band edges over many further k-points): 98 s on 16 vCPUs (AMD EPYC)."]}}